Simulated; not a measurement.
{"reaction": "Zr(OH)3 → Zr(OH)2 + OH", "what": "Loss of OH from trihydroxozirconium as a radical, in the gas", "ligands": {"OH": "hydroxo"}, "about": "Each species is calculated as one uncharged molecule in vacuum, in its lowest form found, whatever its form in a real solid, liquid or vapour. Molecules are chosen to fill series, and some have never been made.", "series": ["Loss of OH from M(OH)3 as a radical, in the gas", "Loss of X from ZrX3 as a radical, in the gas", "Loss of OH from Zr(OH)ₙ as a radical, in the gas"], "method": {"program": "The DFT code, in Gaussian basis sets, with all electrons and scalar relativity (X2C).", "structures": "Shapes, conformers and spins were searched with the learned potential OrbMol-v2. The lowest few of each spin were then relaxed in PBE0-D3(BJ), which also gave the harmonic vibrations. That used x2c-TZVPPall on C and H, and the energies' basis on other atoms.", "energies": "Single points on those structures, each with a search for lower electronic states, in x2c-TZVPPall (quadruple zeta from K on) with added diffuse functions, and with no counterpoise correction. Open shells are unrestricted, and so is a singlet where that lowers it. Each species has the spin that is lowest in ωB97M-V, which is the main method. ωB97M(2) is a double hybrid. Its second-order term can fail badly for a partly filled d shell, above all in the first row.", "CCSD(T)": "On restricted Hartree–Fock orbitals, in x2c-TZVPPall, plus MP2's change on going to x2c-QZVPPall with added diffuse functions. Hf to Hg instead have cc-pwCVTZ-PP and cc-pwCVQZ-PP, with core potentials. The valence is correlated, with any shells just under it, and the rest is frozen. It isn't extrapolated to a complete basis.", "thermal_terms": "An ideal gas at 1 bar, of rigid rotors with PBE0-D3(BJ)'s unscaled harmonic vibrations. The entropy of modes under about 100 cm⁻¹ is damped by Grimme's formula. Only one conformer counts, so entropies and free energies of floppy molecules are rough. All the methods share these terms, and the spin–orbit shift.", "charges_and_bond_orders": "Intrinsic charges and spin populations come from the DFT code's own form of intrinsic atomic orbitals, and bond orders are Wiberg–Mayer indices in similar orbitals.", "spin_orbit_coupling": "Its shift is that of self-consistent two-component PBE0, in a triple-zeta basis with spin–orbit core potentials on heavy atoms. A light degenerate radical has its first-order lowering instead, and a free F, Cl or Br atom has its hydride's shift plus that lowering (an atom's from the DFT code's built-in PBE atom)."}, "check_against_measurements": "This reaction counts as unchecked, as the check had too few cases like it. On 30 measured transition metals' bond enthalpies (nearly all to F, Cl or methyl, and none of them to Zr or Hf), ωB97M-V is off by a mean of 18 kJ/mol (4.8%), and passes the marks that were set beforehand.", "check_of_the_search": "Of 139 random reactions that were searched again, with 2.5 times the effort and other random starts, 0 of 263 species and 2 of 32 saddles came out over 4 kJ/mol lower. The largest fall in a barrier was 41 kJ/mol (13%). The reaction enthalpies moved by a mean of 0.1 kJ/mol (0.04%). That leaves out 1 whose repeat hadn't ended.", "doubts": ["Some of these results are doubtful; see the notes after them."], "products_less_reactants": {"enthalpy_at_298_K_kJ_per_mol": {"ωB97M-V": 551.5, "PBE0-D3(BJ)": 544.6, "r²SCAN-D4": 547.5, "ωB97M(2)": 559.0, "CCSD(T)": 551.3}, "agreement": "The 5 values agree on its sign. They span 14 kJ/mol, or 3% of ωB97M-V's.", "its_parts_kJ_per_mol": {"ωB97M-V electronic energy": 561.5, "spin–orbit shift": -3.3, "PBE0-D3(BJ) zero-point energy": -7.8, "heating to 298 K": 1.0}, "PBE0-D3(BJ)_entropy_at_298_K_J_per_mol_K": 121, "ωB97M-V_Gibbs_energy_at_1_bar_kJ_per_mol": {"298 K": 515, "500 K": 490, "700 K": 464}, "D3(BJ)_dispersion's_part_of_PBE0's_value_kJ_per_mol": 2.7}, "the_broken_bond_in_PBE0-D3(BJ)": {"ligand": "OH", "distances_Å": {"Zr–O": 1.923}, "bond_order": 1.01, "relaxed_force_constant_N_per_m": 387, "ligand's_intrinsic_charge_e": -0.42, "ligand's_Bader_charge_e": -0.7, "electronic_energy_to_part_the_unrelaxed_fragments_kJ_per_mol": 566, "their_relaxation_afterwards_kJ_per_mol": {"the rest": -11, "the ligand": -1}}, "ceilings_on_the_rate": {"method": "A rough ceiling, as no path was searched: the equilibrium constant, times the rate at which the two products would rejoin if every collision of hard spheres 5 Å across did so, and at most kT/h. A barrier to rejoining, a change of spin or the need to line up makes the real rate lower, perhaps by powers of ten. It's the forward rate alone, in the high-pressure limit, so a small molecule at a reactor's pressure can be far slower, and a surface far faster. The rates aren't checked against measurements, and an error of 10 kJ/mol changes one 8-fold at 300 °C. The methods share their entropies, whose error can be tenfold too, and isn't in the spread.", "200 °C": {"log10_of_the_rate_per_s": {"ωB97M-V": -44.4, "PBE0-D3(BJ)": -43.7, "r²SCAN-D4": -44.0, "ωB97M(2)": -45.3, "CCSD(T)": -44.4}, "spread_across_methods_in_powers_of_ten": 1.6, "in_ωB97M-V": {"set_by": "the products' parting", "ΔH_kJ_per_mol": 550, "log10_of_the_prefactor_of_exp(−ΔH/RT)_per_s": 16.3}}, "300 °C": {"log10_of_the_rate_per_s": {"ωB97M-V": -33.8, "PBE0-D3(BJ)": -33.2, "r²SCAN-D4": -33.5, "ωB97M(2)": -34.5, "CCSD(T)": -33.8}, "spread_across_methods_in_powers_of_ten": 1.3, "in_ωB97M-V": {"set_by": "the products' parting", "ΔH_kJ_per_mol": 549, "log10_of_the_prefactor_of_exp(−ΔH/RT)_per_s": 16.2}}, "400 °C": {"log10_of_the_rate_per_s": {"ωB97M-V": -26.4, "PBE0-D3(BJ)": -25.8, "r²SCAN-D4": -26.1, "ωB97M(2)": -27.0, "CCSD(T)": -26.4}, "spread_across_methods_in_powers_of_ten": 1.1, "in_ωB97M-V": {"set_by": "the products' parting", "ΔH_kJ_per_mol": 548, "log10_of_the_prefactor_of_exp(−ΔH/RT)_per_s": 16.1}}}, "species": [{"species": "Zr(OH)3", "name": "trihydroxozirconium", "formula": "H3O3Zr", "spin": "doublet", "⟨S²⟩_in_ωB97M-V": 0.751, "starts_relaxed": {"by the learned potential": 32, "by DFT, until clearly higher": 5}, "in_PBE0-D3(BJ)": {"bonds_to_the_centre": [{"ligand": "OH", "count": 3, "distances_Å": {"Zr–O": 1.923}, "bond_order": 1.01, "relaxed_force_constant_N_per_m": 387, "ligand's_intrinsic_charge_e": -0.42}], "angles_degrees": {"O–Zr–O": [120]}, "centre's_charge_e": {"intrinsic": 1.25, "Bader": 2.1}, "centre's_intrinsic_spin_population": 1.04, "dipole_moment_D": 0.01, "highest_filled_level_eV": -4.51, "orbital_gap_eV": 3.31, "zero_point_energy_kJ_per_mol": 96.0, "entropy_at_298_K_J_per_mol_K": 359, "strongest_harmonic_infrared_bands_[cm⁻¹,km/mol]": [[154, 13], [233, 428], [363, 221], [696, 465], [4019, 615]], "atoms_Å": "Zr 0.000 0.000 0.000; O -0.279 -1.059 1.581; H -0.415 -1.584 2.361; O 1.182 -0.627 -1.381; H 1.764 -0.930 -2.069; O -0.905 1.685 -0.200; H -1.354 2.517 -0.297"}}, {"species": "Zr(OH)2", "name": "dihydroxozirconium", "formula": "H2O2Zr", "spin": "singlet", "⟨S²⟩_in_ωB97M-V": 0.599, "spins_tried": ["singlet", "triplet"], "electronic_energies_of_other_low_spins_over_this_one_kJ_per_mol": {"triplet": {"ωB97M-V": 5.2, "PBE0-D3(BJ)": -7.1, "r²SCAN-D4": -7.6, "ωB97M(2)": -4.1}}, "starts_relaxed": {"by the learned potential": 66, "by DFT, until clearly higher": 10}, "in_PBE0-D3(BJ)": {"bonds_to_the_centre": [{"ligand": "OH", "count": 2, "distances_Å": {"Zr–O": 1.912}, "bond_order": 1.08, "relaxed_force_constant_N_per_m": 353, "ligand's_intrinsic_charge_e": -0.38}], "angles_degrees": {"O–Zr–O": [135]}, "centre's_charge_e": {"intrinsic": 0.76, "Bader": 1.39}, "centre's_intrinsic_spin_population": 0.0, "dipole_moment_D": 1.82, "highest_filled_level_eV": -4.6, "orbital_gap_eV": 3.09, "zero_point_energy_kJ_per_mol": 65.7, "entropy_at_298_K_J_per_mol_K": 297, "strongest_harmonic_infrared_bands_[cm⁻¹,km/mol]": [[340, 117], [405, 147], [684, 58], [696, 162], [3994, 451]], "atoms_Å": "Zr 0.000 0.000 0.000; O 0.757 -1.749 -0.151; H 1.443 -2.407 -0.095; O 0.662 1.710 0.540; H 1.313 2.333 0.850"}}, {"species": "OH", "name": "hydroxyl radical", "formula": "HO", "smiles": "[OH]", "spin": "doublet", "⟨S²⟩_in_ωB97M-V": 0.753}], "notes_on_the_results": {"doubts": ["In ωB97M-V, Zr(OH)2 is a mixture of spins (⟨S²⟩ is 0.60, against 0.00 for a pure singlet), and its energy isn't corrected for that.", "The methods disagree on the spin of Zr(OH)2: the triplet is lower in PBE0-D3(BJ) and r²SCAN-D4 and ωB97M(2). Every value is for the singlet."]}, "run_times": ["search over shapes, conformers and spins, with the learned potential OrbMol-v2, 3 runs (2 to 7 atoms): 14 to 49 s each on 4 vCPUs (AMD EPYC, Intel Xeon).", "PBE0-D3(BJ) relaxations and vibrations, in the DFT code, 3 runs (2 to 7 atoms): 5 to 1,109 s each on 4 vCPUs (AMD EPYC).", "single points in four functionals, with PBE0's charges and bond orders, in the DFT code, 4 runs (2 to 7 atoms): 8 to 277 s each on 4 vCPUs (AMD EPYC).", "PBE0 single points without and with spin–orbit coupling, in the DFT code, 3 runs (2 to 7 atoms): 4 to 126 s each on 4 vCPUs (AMD EPYC).", "CCSD(T) in a triple-zeta basis, and MP2 in a quadruple-zeta one, in the DFT code, 2 runs (5 to 7 atoms): 36 to 132 s each on 8 vCPUs (AMD EPYC).", "CCSD(T) in a triple-zeta basis, and MP2 in a quadruple-zeta one, in the DFT code (2 atoms): 3 s on 4 vCPUs (AMD EPYC).", "PBE0-D3(BJ) single points of the two unrelaxed fragments, in the DFT code (5 atoms): 30 s on 4 vCPUs (AMD EPYC)."]}